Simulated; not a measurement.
{"what": "The passage of one Cd atom through monolayer h-BN with a four-atom hole (one N and its three neighbours) whose 6 rim atoms are replaced by O.", "series": ["Metals through monolayer h-BN with a four-atom hole (one N and its three neighbours) whose 6 rim atoms are replaced by O (the metal changes)", "Cd through openings in monolayer h-BN (the opening changes)"], "method": "Plane-wave PAW DFT in our DFT code, with a smooth cutoff about 540 eV, Gaussian smearing of 0.01 eV, a dipole correction and a search for lower electronic states at each minimum and top. Structures, and every value that names no other method, are from r²SCAN+rVV10 on Γ alone, at its own lattice constant. The values of HSE06+rVV10, rev-vdW-DF2, RPBE are single points at those structures, and not their own minima or saddles. HSE06's rVV10 has our DFT code's own fitted damping. RPBE has no dispersion. The periodic cell is neutral, with one guest, and the sheet free-standing, with no substrate, metal film or field. Energies are static, with no zero-point or thermal terms, and with collinear spin and no spin–orbit coupling.", "search": "The learned potential PET-MAD-S 1.6 proposed the structures: it dropped the atom on up to ten spots of each face (or of one, where they're alike) and put it at 16 random places in the sheet, all within 3.1 Å of the defect's middle, and relaxed 2 ways through, of which 1 had its minima relaxed in DFT. The minima and tops given here were then relaxed in r²SCAN+rVV10, with every atom free and the cell fixed, the tops by a climbing elastic band. The atom was also dropped into the widest channel in r²SCAN+rVV10 itself. The path is the lowest over all those hops, which may be joined through copies by symmetry. Hops that looked far lower than the highest weren't climbed. No path was tried on which the atom stays behind in place of one of the sheet's, so a lower route may exist.", "lab_check": "The barriers are unchecked, as we found no measured one for a metal's passage through a known opening. Against related measurements, mostly on supported sheets or bulk crystals, r²SCAN+rVV10 missed two of our marks. Taking a top under the free atom's energy plus 0.3 eV as passable, it gave 4 of 5 reported outcomes (3 of them inferred with DFT's help), but not the only one that was blocked, Au at bilayer silica. For K on graphene it gave a binding 46% (0.46 eV) stronger, and a height just over 7% lower, than those on graphite, against marks of 25% and 7%. It met our marks on 6 bond lengths in graphene's holes (1.2% off on average; 4 are EXAFS fits of N-doped carbon powders) and on adatoms' sites and magnetism (5 of 6 right, but not Co's site).", "known_errors": "The search can miss a lower path or minimum. A second one, with other random starts and twice the effort, moved 5 of 58 random cases' barriers by over 0.1 eV: one down by 0.4 eV (53%), and four up by 8 to 14%. Another learned potential led DFT to a barrier over 0.1 eV lower in 2 of 27 (by 4 to 5%), and to such a deeper minimum in 1 of 28 (by 7% of its binding). Cells about twice as large moved 10 barriers by 0.05 eV on average (1.5% of their mean, but 45% of the smallest), and their binding energies by up to 7%, though the cases that depend most on the k-mesh weren't among them. In 4 cases VASP, on the same structures, differed by up to 0.02 eV in the barrier (at most 8%) and up to 0.13 eV in the binding energy (29% of that one).", "definitions": "A minimum counts if the guest has pulled none of the sheet's atoms from its place and lies within 3.9 Å of the defect's axis, or else only where no other was found. A landing is the lowest such one that an atom dropped from that side relaxed into, which can lie within the sheet, or at which the proposed paths stopped at over 0.5 Å from the middle on that side, if the way from there has the same top. A barrier is the path's top over that landing, so it leaves out the energy to get away again afterwards. The binding energy is the free atom's and the empty sheet's, less that of the deepest minimum that counts, which needn't lie on the path. A height is over the sheet's middle plane, as that lies about the atom. The solid metal is hcp Cd.", "empty_sheet": {"cell": "B33O6N29", "unstrained_lattice_constant_A": 2.499, "faces_are_alike": true, "widest_straight_channel_radius_to_the_nuclei_A": 2.56, "buckling_A": 0.01, "cell_moment_muB": {"r²SCAN+rVV10": 0.0, "HSE06+rVV10": 0.0, "rev-vdW-DF2": 0.0, "RPBE": 0.0}, "highest_filled_and_lowest_empty_level_from_the_upper_vacuum_eV": {"r²SCAN+rVV10": [-6.24, -0.85], "HSE06+rVV10": [-6.8, -1.04]}, "about": "This is the lowest form that was found from starts near the plain cut. One whose atoms have hopped to other sites could be lower.", "largest_move_as_the_opening_relaxed_A": 0.1}, "free_atom_moment_muB": {"r²SCAN+rVV10": 0.0, "HSE06+rVV10": 0.0, "rev-vdW-DF2": 0.0, "RPBE": 0.0}, "energies": {"barrier_from_above_eV": {"r²SCAN+rVV10": 1.76, "HSE06+rVV10": 1.83, "rev-vdW-DF2": 1.89, "RPBE": 2.38}, "binding_energy_eV": {"r²SCAN+rVV10": 0.25, "HSE06+rVV10": 0.2, "rev-vdW-DF2": 0.15, "RPBE": -0.19}, "top_over_the_free_atom_eV": {"r²SCAN+rVV10": 1.5, "HSE06+rVV10": 1.63, "rev-vdW-DF2": 1.75, "RPBE": 2.58}, "deepest_minimum_over_the_solid_metal_eV": {"r²SCAN+rVV10": 1.07}, "top_over_the_solid_metal_eV": {"r²SCAN+rVV10": 2.83}, "deepest_minimum_over_an_adatom_on_the_perfect_sheet_eV": {"r²SCAN+rVV10": -0.08, "HSE06+rVV10": -0.04, "rev-vdW-DF2": -0.01, "RPBE": 0.07}, "top_over_an_adatom_on_the_perfect_sheet_eV": {"r²SCAN+rVV10": 1.68, "HSE06+rVV10": 1.79, "rev-vdW-DF2": 1.88, "RPBE": 2.46}}, "agreement": {"barrier_from_above": "The 4 functionals span 0.62 eV (35% of r²SCAN+rVV10's value), and agree on the sign.", "binding_energy": "The 4 functionals span 0.44 eV (176% of r²SCAN+rVV10's value), and differ in sign.", "top_over_the_free_atom": "The 4 functionals span 1.08 eV (72% of r²SCAN+rVV10's value), and agree on the sign."}, "rates": {"about": "log₁₀ of the passages a second of an atom at the upper landing, by Arrhenius's law with an assumed, and not calculated, attempt frequency of 10¹³ per second. It leaves out getting away on the far side, and the atom's leaving by easier ways.", "at_100_C": {"r²SCAN+rVV10": -10.8, "HSE06+rVV10": -11.7, "rev-vdW-DF2": -12.5, "RPBE": -19.1, "spread_in_decades": 8.4}, "at_400_C": {"r²SCAN+rVV10": -0.2, "HSE06+rVV10": -0.7, "rev-vdW-DF2": -1.2, "RPBE": -4.8, "spread_in_decades": 4.6}}, "landing_from_above": {"height_A": 2.24, "nearest_neighbours_A": {"O": [3.39, 3.4, 3.4, 3.4, 3.41, 3.41], "B": [3.68, 3.69, 3.69]}, "guest_hirshfeld_moment_muB": 0.0, "guest_bader_charge_e": 0.05, "largest_move_of_a_sheet_atom_A": 0.04, "cell_moment_muB": {"r²SCAN+rVV10": 0.0, "HSE06+rVV10": 0.0, "rev-vdW-DF2": 0.0, "RPBE": 0.0}, "highest_filled_and_lowest_empty_level_from_the_upper_vacuum_eV": {"r²SCAN+rVV10": [-4.92, -1.05], "HSE06+rVV10": [-5.08, -1.23]}}, "top_of_the_path": {"height_A": -0.03, "nearest_neighbours_A": {"O": [2.62, 2.62, 2.65, 2.65, 2.65, 2.65], "B": [2.98, 2.99, 2.99]}, "guest_hirshfeld_moment_muB": 0.0, "guest_bader_charge_e": 0.17, "largest_move_of_a_sheet_atom_A": 0.44, "cell_moment_muB": {"r²SCAN+rVV10": 0.0, "HSE06+rVV10": 0.0, "rev-vdW-DF2": 0.0, "RPBE": 0.0}, "highest_filled_and_lowest_empty_level_from_the_upper_vacuum_eV": {"r²SCAN+rVV10": [-2.59, -0.95], "HSE06+rVV10": [-2.85, -1.13]}, "energy_of_bending_the_sheet_alone_eV": 0.25}, "path": {"about": "From above to below, in r²SCAN+rVV10. Energies count from the landing from above, and the images' include the smearing's entropy.", "steps": [{"minimum_eV": 0.0, "height_A": 2.24, "nearest_neighbours_A": {"O": [3.39, 3.4, 3.4, 3.4, 3.41, 3.41], "B": [3.68, 3.69, 3.69]}}, {"hop": "climbed", "top_eV": 1.76, "images_height_A": [2.24, 2.01, 1.09, -0.03, -0.81, -1.26, -2.09, -2.24], "images_eV": [0.0, 0.06, 0.62, 1.76, 1.01, 0.38, 0.04, 0.0], "images_cell_moment_muB": [0, 0, 0, 0, 0, 0, 0, 0]}, {"minimum_eV": 0.0, "height_A": -2.24, "nearest_neighbours_A": {"O": [3.39, 3.4, 3.4, 3.4, 3.41, 3.41], "B": [3.68, 3.69, 3.69]}}], "crosses_this_far_from_the_axis_A": 0.0}, "structures": {"about": "Cartesian positions in Å, from r²SCAN+rVV10, of the guest and of 24 of the sheet's atoms about its way.", "cell": [[14.996, 0.0, 0.0], [-7.498, 12.987, 0.0], [0.0, 0.0, 14.0]], "empty": ["B -2.44 2.88 0.00", "O -1.20 2.26 0.00", "N -2.49 4.33 0.00", "B 1.28 -3.55 0.00", "O 1.35 -2.17 0.00", "O 2.56 -0.09 0.00", "B 0.00 2.93 0.00", "O 1.20 2.26 0.00", "N 0.00 4.36 0.00", "B 2.53 -1.46 0.00", "N 3.78 -2.18 0.00", "B 3.71 0.67 0.00", "B 2.44 2.88 0.00", "N 3.68 2.13 0.00", "N 2.49 4.33 0.00", "N -4.99 -0.01 0.00", "N -3.78 -2.18 0.00", "B -3.71 0.67 0.00", "O -2.56 -0.09 0.00", "N -3.68 2.13 0.00", "B -1.28 -3.55 0.00", "N 0.00 -4.25 0.00", "B -2.53 -1.46 0.00", "O -1.35 -2.17 0.00"], "landing_from_above": ["Cd -0.01 -0.02 2.22", "B -2.44 2.88 -0.01", "O -1.20 2.26 -0.01", "N -2.49 4.33 0.00", "B 1.28 -3.55 -0.02", "O 1.35 -2.17 -0.03", "O 2.55 -0.09 -0.02", "B 0.00 2.93 0.00", "O 1.20 2.26 0.00", "N 0.00 4.36 0.01", "B 2.54 -1.46 -0.02", "N 3.78 -2.18 -0.01", "B 3.71 0.67 0.00", "B 2.44 2.88 0.01", "N 3.68 2.13 0.00", "N 2.49 4.33 0.02", "N -4.99 -0.01 -0.01", "N -3.78 -2.18 -0.01", "B -3.71 0.67 -0.02", "O -2.55 -0.09 -0.03", "N -3.68 2.13 -0.01", "B -1.28 -3.55 -0.01", "N 0.00 -4.25 -0.01", "B -2.54 -1.46 -0.02", "O -1.35 -2.17 -0.03"], "top_of_the_path": ["Cd 0.00 0.02 -0.07", "B -2.45 2.90 0.20", "O -1.22 2.32 0.43", "N -2.50 4.34 0.11", "B 1.29 -3.57 -0.26", "O 1.41 -2.20 -0.37", "O 2.61 -0.10 -0.21", "B 0.00 2.97 0.35", "O 1.21 2.32 0.44", "N 0.00 4.38 0.18", "B 2.58 -1.48 -0.22", "N 3.80 -2.19 -0.07", "B 3.74 0.67 -0.02", "B 2.45 2.90 0.21", "N 3.69 2.13 0.09", "N 2.50 4.34 0.12", "N -5.01 -0.01 0.03", "N -3.80 -2.19 -0.09", "B -3.74 0.67 -0.04", "O -2.61 -0.10 -0.25", "N -3.68 2.13 0.08", "B -1.29 -3.57 -0.27", "N 0.00 -4.26 -0.25", "B -2.58 -1.48 -0.25", "O -1.41 -2.20 -0.40"]}, "run_times": ["relaxation with r²SCAN+rVV10 in our DFT code (2 atoms): 4 s on 8 vCPUs (AMD EPYC).", "starting structures, relaxed by the learned potential PET-MAD-S 1.6 (68 atoms): 58 s on 4 vCPUs (AMD EPYC).", "r²SCAN+rVV10 relaxations in our DFT code, with searches for lower electronic states, 9 runs (68 to 69 atoms): 30 to 170 s each on 16 vCPUs (AMD EPYC, AMD EPYC 9755, Intel Xeon).", "a search for resting places and paths, by the learned potential PET-MAD-S 1.6 (69 atoms): 199 s on 8 vCPUs (AMD EPYC).", "r²SCAN+rVV10 climbing elastic band in our DFT code, with a search for lower electronic states at its top (69 atoms): 437 s on 16 vCPUs (Intel Xeon).", "single points in our DFT code, with searches for lower electronic states, by r²SCAN+rVV10, rev-vdW-DF2, RPBE, 4 runs (1 to 69 atoms): 30 to 156 s each on 16 vCPUs (AMD EPYC, Intel Xeon).", "HSE06+rVV10 single point in our DFT code, started from r²SCAN+rVV10's, with searches for lower electronic states, 4 runs (1 to 69 atoms): 18 to 27 s each on one H100.", "single points in our DFT code, with searches for lower electronic states, by r²SCAN+rVV10 (68 atoms): 137 s on 16 vCPUs (Intel Xeon).", "r²SCAN+rVV10 relaxation of the solid metal in our DFT code (2 atoms): 16 s on 8 vCPUs (Intel Xeon)."]}